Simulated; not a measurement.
{"formula": "YSc5Ag4", "space_group": "P4/mmm", "property": "magnetic moments under pressure", "method": {"name": "r²SCAN, from cells of slightly less and more volume with the shape and atoms relaxed, at 0 K", "program": "dft", "known_error": "In our tests of r²SCAN on three strongly magnetic metals, the net moment's fall with pressure was within 12% of the measured one in two of them, but three times too small in YFe₂, and in 29 crystals whose d ln m/d ln V was 1 or more, another meta-GGA found no magnetic order in half, and typically differed by a factor of two in the rest."}, "notes": ["The remaining notes are on the crystal's structure and ground state.", "r²SCAN can give a metal moments that are too large, or that the real one lacks, and can choose the wrong order."], "caution": "The crystal's structure or ground state is in some doubt; see the notes after the results.", "structure": {"cell": {"a": 3.417, "c": 18.563}, "sites": [["Y", "1a", 0, 0, 0], ["Sc", "1d", 0.5, 0.5, 0.5], ["Sc", "2h", 0.5, 0.5, 0.1296], ["Sc", "2h", 0.5, 0.5, 0.3149], ["Ag", "2g", 0, 0, 0.2221], ["Ag", "2g", 0, 0, 0.4083]], "relaxed_in": "r²SCAN", "starting_structure": "a calculated one from the Alexandria database"}, "values": {"log_moment_slope_with_log_volume": -0.6, "hydrostatic_bulk_modulus_GPa": 72.5}, "ground_state": {"method": "r²SCAN", "program": "dft", "energy_above_hull_meV_per_atom": 45, "magnetic_order": "antiferromagnetic"}, "notes_on_the_results": {"notes": ["With 2% less and more volume (steps of 0.02 in ln V), and the shape and atoms relaxed, in the same magnetic order, the pressure changes by +1.51 and −1.39 GPa, which is a bulk modulus of 72.5 GPa. Each 1% of volume changes a by 0.34% and c by 0.32%.", "The integral of the spin density's size, which is 0.23 μB per atom, changes by +1.15% when squeezed and by −1.24% when stretched, so d ln m/d ln V is −0.60.", "The remaining notes are on the crystal's structure and ground state.", "Against the structure on which the magnetic orders were first compared, the lowest one's relaxation strains the crystal by up to 1.2% and shifts atoms by up to 0.10 Å."]}, "run_times": {"this_property": ["r²SCAN relaxation in a fixed cell, 5 runs (10 atoms, 400 k-points, spin-polarised): from 21 s (1 step) to 2.6 min (3 steps) on 16 vCPUs, summing to 5.7 min."]}}